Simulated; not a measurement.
{"formula": "Tl2Cr3Se6", "space_group": "C2/m", "property": "orbital make-up of the electronic states", "method": {"name": "r²SCAN, with Löwdin's projections of the states", "program": "our DFT code", "known_error": "In our tests on 61 crystals, our DFT code and VASP agreed within 0.05 eV on a centre and 1 point on a share nine times in ten, but another choice of orbitals often changes a share by 10 to 60% of itself, and typically moves a centre by 0.1 eV, or by 0.3 for an early metal's d and 0.7 for a metal's p."}, "notes": ["Our DFT code projects the states on free atoms' orbitals, made orthogonal by Löwdin's method, and our own script averages over energy, so counts and shares are approximate.", "A shell's centre is the mean energy of the middle 80% of its filled states, over all its element's atoms, and its marks are the means around their 10% and 90% points. Its count includes its share of the bonds, so a formally empty shell has one too.", "Energies are from the Fermi level, and states are counted down to −17 eV. A shell may have gaps between its marks, so its centre is a mean and needn't be a level. Weight in a distant band can pull a mark far out, and the centre too.", "Densities of states are of both spins, and are converged to about 5%, except beside narrow peaks and in dips. Those at the Fermi level are averaged over about 0.1 eV, so beside a steep edge they take in its tail.", "The rest of the states lies in shells that aren't named, such as most elements' outer s, or in no orbital, as between the atoms. Most metals' empty p shells aren't projected on, so their neighbours' counts and shares take in part of that weight.", "These states are calculated without spin–orbit coupling, which would split Se 4p and Tl 6p.", "The remaining notes are on the crystal's structure and ground state.", "Without a U, r²SCAN can turn an insulating sulfide or selenide with moments into a metal, as r²SCAN did GaV₄S₈ in our tests, though most such metals had no gap in HSE06 either.", "r²SCAN can give a metal moments that are too large, or that the real one lacks, and can choose the wrong order."], "structure": {"cell": {"a": 6.436, "b": 11.183, "c": 7.779, "beta": 106.44}, "sites": [["Tl", "4g", 0, 0.1645, 0], ["Cr", "2c", 0, 0, 0.5], ["Cr", "4h", 0, 0.3296, 0.5], ["Se", "4i", 0.2724, 0, 0.3192], ["Se", "8j", 0.2296, 0.1663, 0.6837]], "relaxed_in": "r²SCAN", "starting_structure": "a calculated one, made by putting other elements into a structure from the Materials Project or the Crystallography Open Database and relaxing it with the learned potential PET-OMat"}, "values": {"filled_shells": {"Tl 6s": {"electrons_per_atom": 1.8, "centre_eV": -4.95, "lower_mark_eV": -6.6, "upper_mark_eV": -1.5}, "Tl 6p": {"electrons_per_atom": 1.0, "centre_eV": null, "lower_mark_eV": null, "upper_mark_eV": -1.3}, "Cr 3d": {"electrons_per_atom": 4.7, "centre_eV": -2.05, "lower_mark_eV": -4.5, "upper_mark_eV": -0.9}, "Se 4p": {"electrons_per_atom": 4.6, "centre_eV": -2.66, "lower_mark_eV": -4.8, "upper_mark_eV": -0.8}}, "states_at_the_fermi_level_per_eV_per_atom": 0.28, "mean_states_per_eV_per_atom_in_ranges_from_the_fermi_level": {"−1.5 to 0 eV": 0.75, "−0.3 to 0 eV": 0.31, "0 to 0.3 eV": 0.23, "0 to 1.5 eV": 0.15}, "shares_at_the_fermi_level_percent": {"Se 4p": 75, "Cr 3d": 16, "Tl 6s": 6, "Tl 6p": 1, "the rest": 3}, "states_at_the_fermi_level_per_eV_per_atom_of_its_element": {"Tl 6s": 0.09, "Tl 6p": 0.019, "Cr 3d": 0.16, "Se 4p": 0.39}}, "ground_state": {"method": "r²SCAN", "program": "our DFT code", "energy_above_hull_meV_per_atom": 1, "magnetic_order": "ferromagnetic"}, "notes_on_the_results": {"notes": ["Part of Tl 6p lies far down, among the s bands, which pull its lower mark down to −13.0 eV, and can pull its centre too, which comes out at −5.24 eV, so neither is given as a value.", "Within 1.5 eV of the Fermi level the density of states, per eV and atom and averaged over about 0.1 eV, is highest (1.38) at −1.35 eV. Unaveraged, it is under 0.002, as in a gap or a very light band, from about +0.68 to +0.98 eV."]}, "run_times": {"this_property": ["Our DFT code, r²SCAN single point with density of states (11 atoms, 245 k-points, 1,296-point k-mesh for the density of states, spin-polarised): 2.3 min on 16 vCPUs (Intel Xeon)."]}}